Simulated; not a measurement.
{"formula": "Ti10MnSb5", "space_group": "I422", "property": "magnetic moments under pressure", "method": {"name": "r²SCAN, from cells of slightly less and more volume with the shape and atoms relaxed, at 0 K", "program": "dft", "known_error": "In our tests of r²SCAN on three strongly magnetic metals, the net moment's fall with pressure was within 12% of the measured one in two of them, but three times too small in YFe₂, and in 29 crystals whose d ln m/d ln V was 1 or more, another meta-GGA found no magnetic order in half, and typically differed by a factor of two in the rest."}, "notes": ["The values leave out spin–orbit coupling.", "The remaining notes are on the crystal's structure and ground state.", "r²SCAN can give a metal moments that are too large, or that the real one lacks, and can choose the wrong order."], "values": {"log_moment_slope_with_log_volume": 2.59, "hydrostatic_bulk_modulus_GPa": 118}, "structure": {"cell": {"a": 10.487, "c": 5.268}, "sites": [["Ti", "4c", 0, 0.5, 0], ["Ti", "16k", 0.076, 0.2211, 0.7606], ["Mn", "2a", 0, 0, 0], ["Sb", "2b", 0, 0, 0.5], ["Sb", "8j", 0.3367, 0.8367, 0.25]], "relaxed_in": "r²SCAN", "starting_structure": "a guess, made by putting other elements into another crystal's structure, and relaxing or resizing it with learned potentials"}, "ground_state": {"method": "r²SCAN", "program": "dft", "energy_above_hull_meV_per_atom": 0, "magnetic_order": "antiferromagnetic"}, "notes_on_the_results": {"notes": ["With 2% less and more volume (steps of 0.02 in ln V), and the shape and atoms relaxed, in the same magnetic order, the pressure changes by +2.47 and −2.25 GPa, which is a bulk modulus of 118 GPa. Each 1% of volume changes a by 0.30% and c by 0.41%.", "The integral of the spin density's size, which is 0.43 μB per atom, changes by −5.11% when squeezed and by +5.23% when stretched, so d ln m/d ln V is 2.59."]}, "run_times": {"this_property": ["r²SCAN relaxation in a fixed cell, 5 runs (32 atoms, 160 k-points, spin-polarised): from 92 s (1 step) to 2.8 min (3 steps) on 16 vCPUs (AMD EPYC), summing to 10 min."]}}